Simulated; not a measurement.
{"formula": "ThOs2Si2", "space_group": "I4/mmm", "property": "electron–phonon coupling and superconductivity", "method": {"name": "Harmonic phonons and their coupling to the electrons by linear response in r²SCAN, without spin–orbit coupling, and then the isotropic Eliashberg equations, with an assumed μ* of 0.13, the conventional value (arXiv:cond-mat/9604124), which we take at the phonons' root mean square energy", "program": "dft", "known_error": "In our tests on 39 superconductors it gave 0.3 to 5.5 times the measured transition temperature, and typically 1.3 times, on 20 its λ was typically 1.5 times the value inferred from experiment, and a few metals that hardly superconduct, or don't, got transitions of up to 12 K."}, "notes": ["The mesh of phonons stands for a supercell 12 Å wide. The electrons' smearing of 0.4 eV, with which the phonons were calculated, can hide a weak charge-density wave. For the sums over the Fermi surface, the phonons and their coupling were interpolated onto a much denser mesh.", "Spin–orbit coupling is left out, which may matter with Th and Os.", "A transition temperature of zero means that none was found down to 0.1 K."], "values": {"electron_phonon_coupling_lambda": 0.34, "lambda_by_the_element_that_moves": {"Th": 0.13, "Os": 0.15, "Si": 0.07}, "three_lowest_branches_share_of_lambda_percent": 38, "most_strongly_coupled_share_of_the_zone_that_gives_half_of_lambda_percent": 44, "superconducting_temperature_K": 0.0, "superconducting_temperature_at_other_mu_star_K": {"0.10": 0.23, "0.16": 0}, "superconducting_temperature_anisotropic_K": 0.0, "sommerfeld_coefficient_with_phonon_enhancement_mJ_per_K2_per_mol_of_formula_units": 7.5, "states_of_both_spins_at_fermi_level_per_eV_per_atom": 0.48, "plasma_energy_eV": 4.3, "root_mean_square_fermi_speed_1e6_m_per_s": 0.51, "coupling_weighted_logarithmic_mean_phonon_energy_meV": 16, "coupling_weighted_root_mean_square_phonon_energy_meV": 23, "lambda_times_mean_square_phonon_energy_meV2": 180, "phonon_energy_below_which_half_of_lambda_lies_meV": 12, "highest_phonon_energy_meV": 51}, "structure": {"cell": {"a": 4.224, "c": 9.762}, "sites": [["Th", "2a", 0, 0, 0], ["Os", "4d", 0, 0.5, 0.25], ["Si", "4e", 0, 0, 0.3677]], "relaxed_in": "r²SCAN", "starting_structure": "a calculated one from the Materials Project"}, "ground_state": {"method": "r²SCAN", "program": "dft", "energy_above_hull_meV_per_atom": 0, "magnetic_order": "none"}, "notes_on_the_results": {"notes": ["With an eighth of the points on the mesh for the Fermi surface, λ comes out within 1%. The full mesh's density of states is within 3% of the converged one. The phonons' own mesh wasn't refined. At q = (0.5, 0, 0.5) in the reciprocal axes of the cell that is given, where a distortion would double the primitive cell, the phonons are merely interpolated, so an instability there could be missed."]}, "run_times": {"this_property": ["r²SCAN single point, 2 runs (5 atoms): 8 s (128 k-points) and 14 s (1,125 k-points) on 4 vCPUs (Intel Xeon).", "r²SCAN relaxation (5 atoms, 512 k-points, 2 steps): 13 s on 4 vCPUs (Intel Xeon).", "r²SCAN DFPT electron–phonon coupling with its ground state, Boltzmann resistivity and Eliashberg equations (5 atoms, 432 k-points, 16-point q-mesh, 8,192-point fine k- and q-mesh): 76 min on 16 vCPUs (Intel Xeon).", "Together these used 20 vCPU-hours."]}}